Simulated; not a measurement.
{"formula": "Cu2ZnAl", "space_group": "P4/mmm", "property": "optical response and colour of a metal", "method": {"name": "r²SCAN", "program": "dft", "known_error": "In our tests on 21 metals, its reflectance near 633 nm missed the measured one by 4 percentage points in the median, but by 19 to 28 in copper, TiN and AuAl₂, and in an earlier test by 38 in VN."}, "notes": ["The spectrum is that of independent particles, without local fields or spin–orbit coupling. The free electrons' damping isn't calculated, but taken as 0.1 eV. The transitions between bands are smeared by 0.1 eV, and their lifetimes, which would smooth peaks and dips, are left out.", "A reflectance is a flat surface's at normal incidence, and the colour is that of its mirror reflection in daylight. They and ε are means over polarisations. The film is free-standing and has that mean ε, and the sunlight is AM1.5G. The sphere is far smaller than the wavelength, and a value for a range is a mean over photon energy. The dip is the lowest clear local minimum from 390 to 750 nm, and its place is only rough.", "r²SCAN puts the filled d bands of Cu too high, so any transitions from them begin too low, in a true metal by some tenths of an eV.", "The lowest plasmon is taken as the first energy at which ε₁ rises through zero with an ε₂ under 2, or under 5 if that zero is sharp. The strongest peak of energy loss can lie far higher. Over 8 eV ε₁ often grazes zero, so the plasmon can be many eV wide, and another zero could have counted. Its energy hasn't been tested against measurement."], "values": {"unscreened_plasma_energy_of_free_electrons_eV": 8.04, "polarisation_of_plasmon_and_onset": "none, as they are those of the mean ε", "lowest_plasmon_eV": 15.45, "interband_onset_eV": null, "reflectance_percent": {"450 nm": 65, "550 nm": 61, "633 nm": 56, "650 nm": 55}, "permittivity_at_633_nm": {"ε1": 1.6, "ε2": 25}, "dip_in_reflectance": {"wavelength_nm": 740, "reflectance_percent": 45}, "interband_ε2": {"0.5 eV": 27, "0.75 eV": 33, "1 eV": 11, "1.25 eV": 8.7, "1.5 eV": 7.6, "2 eV": 25, "3 eV": 17, "5 eV": 5.2}, "colour_CIELAB": {"L*": 82, "a*": -2, "b*": -3, "C*": 4}, "sunlight_absorbed_by_an_opaque_piece_percent": 30, "daylight_through_a_10_nm_film_percent": 16, "width_of_hyperbolic_range_eV": 0.0, "absorption_of_a_small_sphere_in_water_um2_per_um3": {"400 to 700 nm": 11, "700 to 1350 nm": 6.0}, "mean_interband_ε2_from_800_to_2500_nm": 17}, "structure": {"cell": {"a": 2.957, "c": 5.774}, "sites": [["Cu", "2g", 0, 0, 0.2505], ["Zn", "1c", 0.5, 0.5, 0], ["Al", "1d", 0.5, 0.5, 0.5]], "relaxed_in": "r²SCAN", "starting_structure": "a calculated one from the Alexandria database"}, "ground_state": {"method": "r²SCAN", "program": "dft", "energy_above_hull_meV_per_atom": 10, "magnetic_order": "none"}, "notes_on_the_results": {"notes": ["The free electrons' plasma energy is 8.04 eV (8.0 across c and 8.1 along c). The mean ε₁ first rises through zero at 1.66 eV, but with an ε₂ of 12 that is too damped to count as a plasmon. The lowest zero that is sharp, or has little loss, is the plasmon at 15.45 eV.", "Up to 8 eV, the mean ε₂ of the transitions between bands has local peaks of 34 at 0.6 eV and 26 at 2.2 eV. It is already over 1 at 0.3 eV, the lowest energy that is looked at, so no onset is given. A clear window, in which it stays under 1 just above the plasmon, is looked for only where the plasmon lies under 5 eV.", "At 633 nm, by axis, ε is −0.67 + 25i across c and 6.2 + 25i along c. Depending on the polarisation, it reflects 58% across c and 54% along c, a contrast of 4 points.", "Between 0.5 and 5 eV, a small sphere of it in water absorbs with its most prominent peak at 1.57 eV, where its cross-section for each volume is 19 μm² per μm³ and ε is −3.3 + 5.6i for the polarisation that absorbs most. By 5 eV that cross-section has risen further, to 103. The sphere's plasmon needs ε₁ near −3.5 and a small ε₂.", "From 1.91 eV to 2.16 eV, ε₁ is negative for one polarisation and positive for another, and that is the widest of several such stretches. But to count as hyperbolic it has to be larger in size than ε₂ in both, and no such range is 0.05 eV wide. Within that stretch it comes nearest at 2.08 eV, where ε is −2.4 + 26i across c and 2.5 + 28i along c.", "The remaining notes are on the crystal's structure and ground state.", "The crystal's relaxation began in space group Pmmm with 4 atoms in the primitive cell, and ended within 0.03 Å of the higher symmetry of space group P4/mmm."]}, "run_times": {"this_property": ["r²SCAN single point with independent-particle optics (4 atoms, 1,152 k-points, 45 bands, k·p interpolation between the k-points): 67 s on 4 vCPUs (Intel Xeon)."]}}